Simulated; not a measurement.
{"formula": "Hf3ZrO8", "space_group": "P-1", "property": "point defect", "of": {"defect": "interstitial O"}, "method": {"name": "HSE06 supercell at one k-point, with the atoms held where r²SCAN left them after a search in PBEsol, and corrected for its size", "program": "VASP 6.6.1, with our DFT code for the band gap and the permittivities, and pydefect 0.10.1 for the correction", "known_error": "This sort of defect wasn't checked systematically, but donors' levels deeper than 0.1 eV were 0.3 eV from measured ones on average, and anion vacancies' 0.5 eV."}, "notes": ["Charges from +2 to −2 were calculated, in a supercell of 96 atoms whose images lie 10.6 Å apart. There, at one mean-value k-point, away from Γ, VASP relaxed 16 defect structures with PBEsol, and then, with r²SCAN, the best at each charge that the defect held. A relaxation stops, often at its first step in the second functional, once it is predicted to gain under 4 meV more in the first or 8 meV in the second, and that gain is counted. One that runs out of steps may have up to 50 meV left. The size correction (after Kumagai and Oba) uses a static permittivity of 15 to 21 by axis.", "Each charge's spin was chosen in PBEsol, at a k-point that splits degenerate levels, so a higher one may be the true one. Only its likeliest places were calculated, so a lower one may have been missed. Only the nearest neighbours are listed, so longer bonds may be left out.", "The remaining notes are on the crystal's structure and ground state.", "The gap in r²SCAN is typically 20 to 30% too narrow, by our tests."], "caution": "Some of these results are doubtful; see the notes after them.", "values": {"host_band_gap_eV": 5.51, "stable_charges": [2, 1, 0, -2], "transition_levels": [{"charges": "+2/+1", "above_valence_band_eV": 0.82, "below_conduction_band_eV": 4.69}, {"charges": "+1/0", "above_valence_band_eV": 0.85, "below_conduction_band_eV": 4.66}, {"charges": "0/-2", "above_valence_band_eV": 2.43, "below_conduction_band_eV": 3.08}]}, "structure": {"cell": {"a": 5.124, "b": 5.304, "c": 10.385, "alpha": 89.94, "beta": 89.92, "gamma": 80.54}, "sites": [["Hf", "2i", 0.2232, 0.2082, 0.4791], ["Hf", "2i", 0.2236, 0.2084, 0.9794], ["Hf", "2i", 0.2244, 0.7089, 0.7712], ["Zr", "2i", 0.224, 0.7088, 0.2711], ["O", "2i", 0.0497, 0.9791, 0.1281], ["O", "2i", 0.0504, 0.4769, 0.1206], ["O", "2i", 0.0526, 0.9777, 0.6284], ["O", "2i", 0.0536, 0.4797, 0.6207], ["O", "2i", 0.4289, 0.3458, 0.8335], ["O", "2i", 0.4303, 0.342, 0.3333], ["O", "2i", 0.4306, 0.844, 0.4175], ["O", "2i", 0.4314, 0.8451, 0.9164]], "relaxed_in": "r²SCAN", "starting_structure": "an ordered model of a disordered alloy, made by putting other elements into a structure from the Materials Project or the Crystallography Open Database and relaxing it with the learned potential PET-OMat"}, "ground_state": {"method": "r²SCAN", "program": "our DFT code", "energy_above_hull_meV_per_atom": 0, "magnetic_order": "none"}, "notes_on_the_results": {"notes": ["VASP then ran HSE06 on five of the defect's structures and on the perfect cell, with the atoms held. Those are the states that were stable in r²SCAN or might become so, and the hybrid hasn't tested any other charge. The valence-band top is the perfect cell's highest level, moved by r²SCAN's step from its k-point to the true top, and the gap of 5.5 eV is HSE06's by our DFT code. These values leave out spin–orbit coupling, which hardly changes the ground state's gap.", "As the Fermi level rises through the gap, the defect's charge goes from +2 to +1, then 0, then −2. (+2/+1) lies 0.82 eV above the valence-band top and 4.69 eV below the conduction-band bottom. (+1/0) lies 0.85 eV above the valence-band top and 4.66 eV below the conduction-band bottom. (0/−2) lies 2.43 eV above the valence-band top and 3.08 eV below the conduction-band bottom. It takes more than one electron at once (negative U), and there the charge −1 lies 0.37 eV higher.", "Counting from the valence-band top, the study from r²SCAN's energies, in the same gap, has (+2/+1) at 0.67 eV; (+1/0) at 0.99 eV; (0/−2) at 2.29 eV.", "At a charge of −2, it has 2 Hf at 2.07 to 2.13 Å, 1 Zr at 2.13 Å and 3 O at 2.35 to 2.51 Å, and one O atom has moved 0.9 Å away from it. At a charge of 0, it has 1 O at 1.50 Å, and one O atom has moved 0.8 Å away from it. At a charge of +1, with one unpaired electron and 68% of the atoms' spin on two O, it has 1 O at 1.45 Å. At a charge of +2, it has 2 O at 1.49 to 1.55 Å.", "At a charge of +2, HSE06 leaves a force of 1.8 eV/Å, net of any in the perfect cell, on an atom, so that state might gain up to some tenths of an eV by relaxing.", "The charge +1 is stable by only 0.02 eV, which is within this method's error, so it may not be stable at all. HSE06 often makes so wide a gap too narrow, by a few tenths of an eV or, in the widest, by over 2 eV, so levels may lie further from one edge or both than is given, and one just inside the true gap may be missed."]}, "run_times": {"this_property": ["Our DFT code, r²SCAN single point (24 atoms, 40 k-points): 18 s on 4 vCPUs (AMD EPYC).", "Our DFT code, HSE06 single point with band energies (24 atoms, 18 k-points, bands at 2 k-points): 1.8 min on 16 vCPUs (AMD EPYC).", "Our DFT code, r²SCAN single point with band energies (24 atoms, 72 k-points, bands at 4 k-points): 12 s on 16 vCPUs (AMD EPYC).", "Our DFT code, r²SCAN DFPT Γ-point phonons, permittivity and Born charges with their ground state (24 atoms, 40 k-points, further k-points of its own for the field's response): 94 s on 16 vCPUs (AMD EPYC).", "pydefect, finite-size charge corrections, 19 runs: 2 to 3 s each on 4 vCPUs (AMD EPYC), summing to 49 s.", "Its runs, timed or not, include those on the perfect crystal, and the semilocal search for the defect's structures."]}}